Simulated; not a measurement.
{"material": "amorphous Ga₅₃Sn₃₆Zn₁₁ oxide", "family": "amorphous oxide semiconductors", "design": {"base": "Ga", "second": "Sn", "second_percent": 36, "third": "Zn", "third_percent": 11, "fourth": null, "fourth_percent": 0}, "nominal_atomic_percent": {"Ga": 20.19, "O": 61.9, "Sn": 13.71, "Zn": 4.19}, "method": "One cell of this glass, which learned potentials quenched from the melt and DFT then relaxed. One cell's values scatter about the glass's. Springs kept the hot anions from pairing. So fast a quench leaves more disorder than a real glass has, and the composition may really crystallise or unmix. VASP then calculated the cells in r²SCAN+rVV10 at one k-point, without spin. A cell counts as relaxed if no force is over 0.15 eV/Å. A learned potential proposes how the ions follow a strain or a field, and directions in which it slides are pinned. That can leave one cell's modulus a fifth too high. The moduli are Voigt's averages, an upper bound. Neighbours are counted within 1.32 times the cation's usual distance to its three nearest anions, and their means are over the cations. The mean bond length averages each kind of bond's median. The formation energy is from the elements' crystals and molecules, whose runs had their own cutoff and k-meshes, with no correction. The electrons' responses are plain r²SCAN's. The spectrum is of independent electrons on a finer mesh, with the empty bands raised by HSE06's shift. Tauc's line is fitted where α is 30,000 to 200,000 per cm, and no gap is given where it ends well below the cells' lowest transitions. The index is at 633 nm, from ε∞ in a finite field, with that spectrum's dispersion.", "check_against_measurements": {"summary": "Against measurements on dense films and bulk glasses of oxides and oxynitrides, this method's mean error, and its root-mean-square error in a change, were: density 1% low and 5% (45 cases); Young's modulus 18% low and 21% (29 cases); index 1% high and 3% (34 cases); dielectric constant κ 3% low and 37% (76 cases); Tauc gap 13% low and 23% (31 cases, and 1 with no value). Over amorphous materials of all sorts, they were 1% high and 2% for 50 bond lengths, and 1% high and 13% for 53 coordination numbers. No formation energy or thermal conductivity was compared.", "properties": {"density": {"bar": "met", "least_change_taken_as_resolved": "12%"}, "Young's modulus": {"bar": "missed, with an error in a change of 21% (23% among films), against a bar of 11% and 64% for predicting no change", "least_change_taken_as_resolved": "26%"}, "refractive index": {"bar": "missed, with an error in a change of 4.1% among films, against a bar of 3.5% and 19% for predicting no change", "least_change_taken_as_resolved": "7%"}, "dielectric constant κ": {"bar": "missed, with an error in a change of 37% (45% among films), against a bar of 15% and 90% for predicting no change", "least_change_taken_as_resolved": "57%"}, "mean bond length": {"bar": "missed, with an error in a change of 2.7% among films, against a bar of 2% and 22% for predicting no change", "least_change_taken_as_resolved": "4%"}, "mean coordination number": {"bar": "missed, with an error in a change of 13% (15% among films), against a bar of 10% and 69% for predicting no change", "least_change_taken_as_resolved": "17%"}}}, "atoms_in_the_cell": {"Ga": 20, "O": 62, "Sn": 14, "Zn": 4}, "density_g_per_cm3": 6.011, "youngs_modulus_gpa": 138.188, "mean_coordination": 5.158, "mean_bond_length_angstrom": 1.986, "formation_energy_ev_per_atom": -1.866, "bulk_modulus_gpa": 126.444, "shear_modulus_gpa": 52.429, "failures": [], "structure_from_the_learned_potential": {"cubic_cell_side_angstrom": 10.62, "positions_angstrom": {"Ga": [[7.635, 4.717, 6.609], [10.485, 7.796, 8.133], [7.194, 7.633, 9.382], [4.579, 3.79, 0.116], [8.305, 4.786, 10.531], [3.698, 4.173, 2.822], [1.427, 2.475, 2.862], [2.618, 3.181, 5.522], [4.057, 8.245, 3.43], [4.52, 5.743, 5.748], [9.418, 7.767, 0.577], [2.218, 7.714, 6.0], [1.371, 10.58, 8.043], [6.438, 9.986, 0.823], [9.698, 5.504, 2.485], [5.779, 5.258, 8.67], [8.032, 7.959, 6.294], [0.866, 0.106, 4.679], [6.693, 0.15, 4.87], [9.248, 0.232, 2.57]], "O": [[7.292, 8.997, 4.941], [0.456, 0.588, 6.503], [7.169, 6.431, 4.172], [8.934, 3.055, 10.016], [1.437, 4.033, 6.628], [3.331, 4.801, 1.108], [8.085, 4.738, 1.869], [9.302, 3.706, 6.508], [8.706, 6.265, 6.341], [4.046, 4.497, 9.003], [5.484, 8.022, 2.344], [7.557, 10.001, 2.49], [0.324, 1.943, 4.302], [7.151, 3.68, 4.947], [9.113, 7.349, 2.487], [5.553, 3.6, 2.039], [2.026, 1.014, 0.112], [0.769, 6.989, 5.106], [7.658, 5.84, 9.101], [2.133, 9.519, 5.487], [5.894, 1.447, 3.801], [0.536, 3.323, 1.474], [2.129, 6.439, 9.784], [3.294, 2.428, 2.248], [10.529, 0.713, 8.941], [0.39, 8.431, 1.093], [1.232, 3.811, 9.686], [7.471, 8.328, 0.493], [5.529, 9.921, 9.771], [9.563, 8.952, 6.853], [2.165, 3.928, 3.907], [9.872, 5.794, 0.383], [6.726, 3.401, 7.765], [4.289, 8.952, 7.449], [3.117, 6.497, 7.247], [5.273, 6.976, 9.437], [10.378, 0.54, 1.149], [6.027, 5.754, 6.828], [10.274, 9.757, 3.68], [6.411, 4.105, 10.267], [0.9, 5.949, 2.402], [8.575, 1.936, 2.952], [3.053, 0.676, 8.061], [0.384, 6.068, 7.753], [7.035, 8.388, 7.731], [4.911, 2.117, 9.914], [4.594, 9.868, 4.365], [2.465, 8.578, 2.61], [9.79, 4.598, 4.12], [1.941, 0.487, 2.971], [9.269, 8.101, 9.403], [7.662, 0.661, 8.391], [3.154, 1.448, 5.14], [8.326, 0.969, 5.576], [4.165, 3.898, 6.172], [4.763, 5.18, 3.918], [4.664, 0.069, 1.444], [2.898, 9.261, 10.297], [1.519, 8.681, 7.994], [3.722, 7.259, 4.959], [5.647, 0.667, 6.437], [7.208, 1.101, 0.528]], "Sn": [[9.086, 2.722, 4.712], [10.511, 5.338, 5.911], [7.312, 8.063, 3.075], [3.886, 0.435, 10.091], [3.771, 10.453, 6.245], [3.497, 7.832, 8.977], [1.591, 9.931, 1.264], [2.163, 4.981, 8.287], [0.142, 2.106, 10.472], [7.046, 2.248, 9.489], [9.244, 0.307, 7.287], [4.032, 0.843, 3.197], [1.35, 5.204, 0.631], [6.622, 4.787, 3.285]], "Zn": [[0.675, 7.824, 3.162], [6.797, 2.05, 2.133], [5.661, 2.676, 6.256], [6.114, 10.01, 7.953]]}}, "structure_relaxed_by_dft": {"cubic_cell_side_angstrom": 10.599, "positions_angstrom": {"Ga": [[7.632, 4.697, 6.63], [10.44, 7.76, 8.092], [7.185, 7.618, 9.359], [4.574, 3.776, 0.143], [8.288, 4.77, 10.512], [3.688, 4.194, 2.828], [1.418, 2.487, 2.851], [2.613, 3.168, 5.515], [4.045, 8.229, 3.424], [4.502, 5.754, 5.761], [9.4, 7.754, 0.572], [2.199, 7.715, 6.027], [1.369, 10.538, 8.027], [6.411, 9.963, 0.825], [9.688, 5.49, 2.49], [5.768, 5.238, 8.662], [7.989, 7.915, 6.26], [0.868, 0.108, 4.662], [6.668, 0.145, 4.826], [9.219, 0.244, 2.564]], "O": [[7.255, 8.967, 4.92], [0.458, 0.588, 6.488], [7.184, 6.426, 4.177], [8.925, 3.041, 9.986], [1.432, 3.999, 6.632], [3.315, 4.813, 1.11], [8.061, 4.74, 1.873], [9.296, 3.669, 6.516], [8.709, 6.239, 6.345], [4.039, 4.468, 8.998], [5.472, 7.982, 2.329], [7.516, 10.003, 2.51], [0.319, 1.943, 4.295], [7.139, 3.674, 4.948], [9.109, 7.341, 2.489], [5.535, 3.616, 2.033], [2.025, 1.036, 0.113], [0.766, 6.966, 5.114], [7.662, 5.82, 9.063], [2.136, 9.513, 5.459], [5.865, 1.479, 3.79], [0.511, 3.336, 1.472], [2.131, 6.429, 9.764], [3.29, 2.444, 2.23], [10.505, 0.694, 8.931], [0.405, 8.406, 1.045], [1.231, 3.799, 9.672], [7.454, 8.31, 0.511], [5.505, 9.884, 9.744], [9.531, 8.923, 6.817], [2.155, 3.941, 3.91], [9.859, 5.783, 0.382], [6.712, 3.38, 7.752], [4.265, 8.923, 7.432], [3.131, 6.459, 7.242], [5.273, 6.953, 9.446], [10.358, 0.548, 1.146], [6.026, 5.751, 6.823], [10.248, 9.729, 3.665], [6.408, 4.095, 10.254], [0.915, 5.943, 2.413], [8.554, 1.955, 2.941], [3.049, 0.682, 8.039], [0.389, 6.031, 7.753], [7.005, 8.371, 7.704], [4.917, 2.104, 9.897], [4.602, 9.857, 4.348], [2.459, 8.568, 2.592], [9.776, 4.581, 4.122], [1.937, 0.495, 2.955], [9.232, 8.088, 9.372], [7.653, 0.657, 8.369], [3.143, 1.441, 5.12], [8.303, 0.958, 5.553], [4.162, 3.891, 6.162], [4.759, 5.207, 3.92], [4.642, 0.062, 1.433], [2.862, 9.255, 10.25], [1.516, 8.632, 7.938], [3.706, 7.269, 4.967], [5.635, 0.667, 6.417], [7.203, 1.093, 0.527]], "Sn": [[9.068, 2.711, 4.711], [10.503, 5.305, 5.91], [7.302, 8.046, 3.056], [3.87, 0.439, 10.055], [3.77, 10.431, 6.227], [3.507, 7.807, 8.975], [1.579, 9.917, 1.257], [2.17, 4.952, 8.278], [0.149, 2.107, 10.441], [7.039, 2.236, 9.468], [9.227, 0.293, 7.26], [4.019, 0.852, 3.178], [1.346, 5.213, 0.63], [6.611, 4.784, 3.298]], "Zn": [[0.674, 7.812, 3.173], [6.781, 2.063, 2.12], [5.663, 2.672, 6.214], [6.105, 10.0, 7.928]]}}, "run_times": ["melt and quench on the learned potential PET-MAD-S 1.6 (with VASP's single points, to correct its pressure), 6 runs (97 to 100 atoms): 2,243 to 5,273 s each on 16 vCPUs (AMD EPYC, Intel Xeon).", "r²SCAN+rVV10 relaxation in VASP, 6 runs (97 to 100 atoms): 563 to 2,850 s each on 16 vCPUs (AMD EPYC, Intel Xeon).", "r²SCAN response to a field in VASP, 4 runs (97 to 100 atoms): 1,510 to 3,319 s each on 16 vCPUs (AMD EPYC, Intel Xeon).", "r²SCAN+rVV10 force constants in VASP, 4 runs (97 to 100 atoms): 1,393 to 2,565 s each on 16 vCPUs (AMD EPYC, Intel Xeon).", "r²SCAN+rVV10 elastic constants in VASP, 5 runs (97 to 100 atoms): 1,968 to 3,725 s each on 16 vCPUs (AMD EPYC, Intel Xeon).", "HSE06 levels in VASP, 4 runs (97 to 100 atoms): 319 to 507 s each on 16 vCPUs (AMD EPYC).", "r²SCAN optical spectrum in VASP, 4 runs (97 to 100 atoms): 1,091 to 2,546 s each on 16 vCPUs (AMD EPYC, Intel Xeon).", "r²SCAN+rVV10 elastic constants in VASP, with no result: 4,160 s on 16 vCPUs (AMD EPYC)."]}